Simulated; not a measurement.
{"formula": "RbKGa2Cl8", "space_group": "R-3", "property": "band gap", "method": {"name": "HSE06, without phonons or spin–orbit coupling, but for the values that name the coupling", "program": "dft"}, "values": {"band_gap_eV": 6.15, "gap_type": "direct", "valence_top_at": "Γ", "conduction_bottom_at": "Γ", "least_direct_gap_eV": 6.15, "band_gap_with_spin_orbit_eV": 6.12}, "structure": {"cell": {"a": 6.631, "c": 27.327}, "sites": [["Rb", "3a", 0, 0, 0], ["K", "3b", 0, 0, 0.5], ["Ga", "6c", 0, 0, 0.2576], ["Cl", "6c", 0, 0, 0.3373], ["Cl", "18f", -0.0033, 0.391, 0.4355]], "relaxed_in": "r²SCAN+rVV10", "starting_structure": "a calculated one from the Alexandria database"}, "ground_state": {"method": "r²SCAN+rVV10", "program": "dft", "energy_above_hull_meV_per_atom": 6, "band_gap_eV": 5.26, "magnetic_order": "none"}, "notes_on_the_results": {"notes": ["The gap with spin–orbit coupling is HSE06's, less the 0.03 eV that the coupling takes from the gap in r²SCAN on this structure."], "on_the_method": {"known_error": "In our tests on 19 halides to which it gave over 6 eV, HSE06 was 2 eV narrower than the measured gap on average."}}, "run_times": {"this_property": ["HSE06 single point with band energies (12 atoms, 25 k-points, bands at 3 k-points): 15 s on 16 vCPUs (AMD EPYC).", "r²SCAN single point (12 atoms, 32 k-points): 10 s on 4 vCPUs (Intel Xeon).", "r²SCAN single point (12 atoms, 196 k-points): 12 s on 16 vCPUs (Intel Xeon).", "r²SCAN single point with band energies (12 atoms, 32 k-points, bands at 50 k-points): 5 s on 16 vCPUs (Intel Xeon).", "r²SCAN single point with band energies (12 atoms, 32 k-points, bands at 3 k-points): 11 s on 4 vCPUs (Intel Xeon).", "r²SCAN+SOC single point with band energies (12 atoms, 32 k-points, with a search for the band edges over many further k-points): 12 s on 16 vCPUs (Intel Xeon).", "Together these used 13 vCPU-minutes.", "Of these, the runs added for a study of the band edges with spin–orbit coupling (methods run: r²SCAN, r²SCAN+SOC) used 9.1 vCPU-minutes.", "A calculation may also rest on runs that weren't added for it."]}}